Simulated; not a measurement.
{"material": "amorphous Sb₂₉Ge₁₀Se₆₁", "nominal_atomic_percent": {"Ge": 10.0, "Sb": 29.0, "Se": 61.0}, "how_its_cells_were_made": "A learned potential (a NEP) cooled 6 melts of about 100 atoms (starting temperature 1200 K) at 0.7 K/ps, under 0.3 GPa, and another, PET-MAD, annealed them. VASP, in r²SCAN+rVV10 without spin, then relaxed each glass's atoms and volume at 0 K. The melts were cooled under a load, which was chosen to bring six trial glasses near their measured densities. So fast a quench leaves more disorder than a real glass has, and the composition may really crystallise or unmix.", "cell": "Number 4 of 6. One cell's values scatter about the glass's.", "atoms_in_the_cell": {"Ge": 10, "Sb": 30, "Se": 62}, "structure": {"method": "A learned potential's quench, last relaxed in r²SCAN+rVV10 by our DFT code.", "cubic_cell_side_angstrom": 14.556, "positions_angstrom": {"Ge": [[4.36, 10.73, 10.83], [1.09, 9.92, 9.73], [11.71, 3.65, 9.87], [7.35, 8.59, 10.23], [11.22, 6.71, 4.2], [14.14, 8.88, 12.84], [2.33, 2.86, 0.95], [6.59, 7.0, 13.45], [7.52, 2.45, 6.19], [1.55, 12.3, 3.08]], "Sb": [[4.24, 8.02, 7.19], [8.52, 7.09, 1.88], [0.99, 1.44, 4.9], [11.47, 11.63, 8.29], [8.53, 9.73, 4.45], [10.11, 1.88, 14.13], [14.54, 5.31, 3.97], [12.85, 6.64, 8.07], [2.0, 11.09, 6.24], [7.02, 13.65, 12.47], [14.24, 6.05, 0.24], [4.26, 6.13, 1.23], [3.07, 13.51, 8.8], [5.94, 1.72, 9.13], [9.65, 0.63, 8.97], [10.53, 11.5, 13.22], [1.0, 3.51, 7.23], [1.75, 3.39, 11.16], [13.96, 12.96, 13.6], [9.96, 7.43, 8.16], [4.52, 0.28, 0.72], [5.07, 11.85, 3.39], [12.27, 14.35, 2.26], [10.77, 5.98, 12.25], [3.86, 4.94, 4.94], [4.12, 5.17, 8.96], [3.25, 12.47, 12.55], [8.43, 13.46, 4.32], [9.25, 3.73, 3.52], [12.58, 0.48, 6.81]], "Se": [[9.47, 11.57, 2.88], [13.54, 9.18, 10.57], [2.63, 4.82, 14.21], [5.75, 6.43, 5.78], [6.32, 1.31, 13.69], [4.43, 3.61, 11.0], [1.07, 12.3, 10.05], [1.65, 5.53, 9.62], [0.38, 3.09, 2.27], [5.4, 12.24, 14.05], [10.68, 8.48, 2.67], [0.38, 14.0, 1.9], [0.24, 10.82, 4.35], [2.97, 8.78, 10.68], [12.64, 1.23, 0.14], [12.24, 11.84, 0.68], [0.77, 7.15, 2.35], [11.31, 12.92, 6.01], [2.06, 6.4, 6.01], [7.99, 1.47, 10.78], [12.4, 4.06, 7.61], [10.3, 4.52, 14.38], [9.03, 13.38, 14.17], [9.34, 12.67, 9.5], [1.09, 1.77, 9.23], [6.63, 6.46, 11.11], [4.24, 2.5, 2.24], [8.64, 8.09, 14.0], [6.73, 8.77, 2.7], [4.63, 8.12, 14.14], [0.37, 14.04, 6.66], [13.08, 4.9, 11.34], [4.74, 11.52, 8.62], [6.49, 10.17, 11.79], [0.81, 10.7, 13.7], [12.11, 4.98, 2.85], [12.44, 8.03, 14.21], [13.08, 7.42, 5.52], [6.3, 14.13, 2.88], [9.32, 6.12, 5.37], [6.43, 5.03, 0.24], [9.72, 8.83, 10.46], [7.1, 11.7, 5.68], [4.06, 14.46, 11.02], [3.68, 3.2, 7.06], [6.81, 0.34, 6.95], [6.86, 8.85, 7.96], [12.95, 1.71, 4.49], [9.63, 4.74, 10.17], [3.81, 9.55, 5.13], [9.47, 1.41, 2.05], [3.07, 11.37, 1.56], [1.21, 7.2, 13.05], [10.54, 9.7, 6.86], [0.69, 9.19, 7.54], [2.26, 1.22, 13.81], [6.7, 3.26, 4.14], [9.83, 2.35, 5.66], [3.19, 13.36, 4.52], [11.73, 1.35, 10.5], [12.19, 12.68, 11.66], [7.08, 3.85, 8.06]]}}, "density": {"method": "The volume that VASP's r²SCAN+rVV10 gave after the learned potential's quench.", "known_error": "It was about 4% under the measured density in 32 chalcogenide glasses and films.", "g_per_cm3": 4.99}, "thermal_conductivity": {"method": "Calculated by the harmonic theory of Allen and Feldman, in r²SCAN+rVV10 without spin, by our plane-wave PAW DFT code. That relaxed the cell's atoms again at its volume, to 0.003 eV/Å, and found its force constants by perturbation theory, at 300 eV and Γ. They were interpolated to 4×4×4 wavevectors, with the long-ranged forces of the Born charges. A mode's diffusivity sums its couplings to the others by the heat flux, and we gave that sum's delta function a Gaussian's standard deviation of 0.35 meV, which is four spacings of the lower half of the modes. The modes have Bose–Einstein statistics, and the structure is frozen at every temperature. Anharmonicity, the long free paths of sound waves, any electrons' heat and a film's interfaces are left out.", "known_error": "It usually reads low, and it failed its check on changes. For about 35 chalcogenide glasses and films at room temperature, it gave a median of about 0.75 of the measured value, and 0.6 to 1.15 for eight in ten. Most bulk selenides read about 0.7, as did Ge₂Sb₂Te₅, the best-measured film, while one laboratory's films and two Te-rich glasses mostly read high. It followed the changes among bulk Ge–Ga–Se glasses, but among like tellurides it did worse than assuming none. Other temperatures are unchecked, and many such glasses soften or crystallise below 600 K.", "at_300_k_w_per_m_k": 0.163, "along_x_y_and_z_at_300_k_w_per_m_k": [0.16, 0.16, 0.168], "by_temperature_w_per_m_k": {"100 K": 0.147, "150 K": 0.156, "200 K": 0.16, "250 K": 0.162, "300 K": 0.163, "400 K": 0.164, "500 K": 0.165, "600 K": 0.165}}, "dielectric_response": {"method": "Perturbation theory in r²SCAN+rVV10 by our DFT code, on one shifted k-point, with the ions' part from the harmonic modes at Γ. One soft mode can dominate that part in a cell.", "known_error": "These weren't checked against measurements, and defect levels in a quenched cell's gap can inflate them. In 99 chalcogenide cells the electronic constant was a median 6% above that of a method in VASP, and the static one 9%.", "electronic_dielectric_constant": 9.71, "static_dielectric_constant": 26.6, "mean_born_charges_e": {"Ge": 2.56, "Sb": 3.05, "Se": -1.89}}, "run_times": ["r²SCAN+rVV10 relaxation, perturbation theory with a field and Allen–Feldman sums in our DFT code (102 atoms): 1,096 s on 16 vCPUs (AMD EPYC)."]}